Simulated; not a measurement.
{"formula": "Ti5NiSb3", "space_group": "P6_3/mcm", "property": "dilute substitutional solute", "of": {"solute": "Rh"}, "method": {"name": "r²SCAN supercell, relaxed in a fixed cell and corrected for its strain", "program": "dft", "known_error": "In pure non-magnetic metals, plain r²SCAN missed 22 measured heats of solution by 0.13 eV on average and up to 0.5, 32 changes of volume by 0.6 Å³ and up to 3.8, with transition metals' the worst, and 18 bindings with a vacancy by 0.07 eV and up to 0.2, and all three heats at saturation were 0.3 to 0.7 eV too high; no compound was checked; no magnet was checked in this functional."}, "notes": ["One atom of Rh took the place of one of Ni or Sb or Ti in an antiferromagnetic supercell of 72 atoms that repeats every 9.8 Å, and the atoms were relaxed in the fixed cell. Each of six unlike sites was calculated.", "An element's sites are numbered in the order in which the structure lists them.", "The values leave out spin–orbit coupling."], "caution": "The crystal's structure or ground state is in some doubt; see the notes after the results.", "structure": {"cell": {"a": 8.149, "c": 5.427}, "sites": [["Ti", "4d", "1/3", "2/3", 0], ["Ti", "6g", 0.259, 0, 0.25], ["Ni", "2b", 0, 0, 0], ["Sb", "6g", 0.6139, 0, 0.25]], "relaxed_in": "r²SCAN", "starting_structure": "a calculated one from the Materials Cloud three-dimensional crystals database, as copied in the data set Massive Atomic Diversity"}, "values": {"replaces": "Ni", "heat_of_solution_from_its_element_eV": -0.88, "chemical_potential_of_the_replaced_atom_for_that_heat_from_its_element_eV": -0.71, "heat_of_solution_at_saturation_eV": 0.79, "change_of_volume_Å3_per_solute_atom": 4.5}, "ground_state": {"method": "r²SCAN", "program": "dft", "energy_above_hull_meV_per_atom": 4, "magnetic_order": "antiferromagnetic", "kind_of_order_is_decided_in_this_method": false}, "notes_on_the_results": {"notes": ["Its heat of solution on Ni is −0.88 eV, counted from fcc Rh (space group Fm-3m), so dissolving it gives off heat. That is for the growth of the host that favours the solute most, with a chemical potential, counted from the element at 0 K, of −0.71 eV for Ni, in equilibrium with solid Ti₁₀Sb₇ (structure by analogy), solid Ti₁₀NiSb₅ (structure by analogy) and solid Ti₃Ni₄Sb₄ from OQMD. The heat would be −0.08 eV on Sb, −0.04 eV on Sb, 0.24 eV on Ti1, 0.43 eV on Ti2 and 0.46 eV on Ti2, in the growth that favours each. At saturation the heat on Ni is 0.79 eV, with chemical potentials, counted from the elements at 0 K, of −1.68 eV for Rh and −0.71 eV for Ni, in equilibrium with solid Ti₁₀Sb₇ (structure by analogy), solid Ti₁₀NiSb₅ (structure by analogy), solid Ti₃Ni₄Sb₄ from OQMD and solid TiRhSb (structure by analogy). That heat depends on how stable solid Ti₁₀Sb₇, solid Ti₁₀NiSb₅, solid Ti₃Ni₄Sb₄ and solid TiRhSb really are, for which only a predicted structure was used. The higher the heat at saturation, the less dissolves.", "With the Rh on Ni, relaxing moves the nearest atoms: 6 Ti by 0.04 Å outwards; 2 Ni by 0.04 Å outwards. The Rh stays on the site, and as nearest neighbours has 6 Ti at 2.55 Å and 2 Ni at 2.75 Å. By the cell's stress and the host's bulk modulus, each atom of Rh would swell the crystal by 4.5 Å³, or 26% of a mean atom's volume. The Rh itself has next to no moment. The cell has a net moment of 0.63 μB.", "On Sb the Rh would change the volume by −5.7 Å³, and has 9 Ti at 2.67 to 2.82 Å and 2 Sb at 3.03 Å. On Sb it would change the volume by −5.7 Å³, and has 9 Ti at 2.58 to 2.80 Å and 2 Sb at 3.05 Å. On Ti1 it would change the volume by −1.8 Å³, and has 2 Ti at 2.70 Å and 6 Sb at 2.85 to 2.90 Å. On Ti2 it would change the volume by −1.8 Å³, and has 5 Sb at 2.65 to 2.78 Å, 2 Ni at 2.68 Å and 4 Ti at 3.16 Å.", "No site between the atoms was calculated. Each cell was relaxed again after the Rh had been pushed 0.3 Å off its place, so that no symmetry could hold it. That gained no more than 0.02 eV. A lower form may still have been missed. Zero-point motion and the entropy of vibrations are left out.", "The remaining notes are on the crystal's structure and ground state.", "The magnetic order is undecided, since the lowest states are too close to rank with confidence. DFT often gives a metal weak moments that the real one lacks, so this one's may not be real."]}, "run_times": {"this_property": ["Choice of a supercell: 3 s on 16 vCPUs (AMD EPYC).", "r²SCAN single point, 21 runs (spin-polarised): from 74 s (36 atoms, 240 k-points) to 11 min (72 atoms, 120 k-points) on 16 vCPUs, summing to 74 min.", "r²SCAN relaxation in a fixed cell, 18 runs (72 atoms, 16 k-points, spin-polarised): from 80 s (4 steps) to 6.0 min (6 steps) on 16 vCPUs (AMD EPYC), summing to 63 min.", "Together these used 36 vCPU-hours.", "Its runs, timed or not, include those on the perfect crystal, but not any shared ones behind its elements' energies and its competing phases."]}}